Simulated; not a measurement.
{"formula": "La8RuPd2C", "space_group": "P2/m", "property": "orbital make-up of the electronic states", "method": {"name": "r²SCAN, with Löwdin's projections of the states", "program": "our DFT code", "known_error": "In our tests on 61 crystals, our DFT code and VASP agreed within 0.05 eV on a centre and 1 point on a share nine times in ten, but another choice of orbitals often changes a share by 10 to 60% of itself, and typically moves a centre by 0.1 eV, or by 0.3 for an early metal's d and 0.7 for a metal's p."}, "notes": ["Our DFT code projects the states on free atoms' orbitals, made orthogonal by Löwdin's method, and our own script averages over energy, so counts and shares are approximate.", "A shell's centre is the mean energy of the middle 80% of its filled states, over all its element's atoms, and its marks are the means around their 10% and 90% points. Its count includes its share of the bonds, so a formally empty shell has one too.", "Energies are from the Fermi level, and states are counted down to −12 eV, or −17 for La 5d and C 2p. A shell may have gaps between its marks, so its centre is a mean and needn't be a level. Weight in a distant band can pull a mark far out, and the centre too.", "Densities of states are of both spins, and are converged to about 5%, except beside narrow peaks and in dips. Those at the Fermi level are averaged over about 0.1 eV, so beside a steep edge they take in its tail.", "The rest of the states lies in shells that aren't named, such as most elements' outer s, or in no orbital, as between the atoms. Most metals' empty p shells aren't projected on, so their neighbours' counts and shares take in part of that weight.", "The d shell of La is wide enough to take in part of the neighbours' states, so its weight in the filled states and at the Fermi level can be too high.", "The f shell of La is empty in the free atom, so its count is mixed in from other states, and its weight in the filled states and at the Fermi level depends much on the projection."], "values": {"filled_shells": {"La 5d": {"electrons_per_atom": 2.0, "centre_eV": -1.62, "lower_mark_eV": -3.8, "upper_mark_eV": -0.2}, "La 4f": {"electrons_per_atom": 0.2, "centre_eV": -1.81, "lower_mark_eV": -3.8, "upper_mark_eV": -0.2}, "Ru 4d": {"electrons_per_atom": 7.4, "centre_eV": -2.29, "lower_mark_eV": -2.7, "upper_mark_eV": -1.8}, "Pd 4d": {"electrons_per_atom": 9.2, "centre_eV": -3.82, "lower_mark_eV": -4.1, "upper_mark_eV": -3.5}, "C 2p": {"electrons_per_atom": 3.1, "centre_eV": -1.93, "lower_mark_eV": -2.8, "upper_mark_eV": -0.9}}, "states_at_the_fermi_level_per_eV_per_atom": 0.9, "mean_states_per_eV_per_atom_in_ranges_from_the_fermi_level": {"−1.5 to 0 eV": 0.71, "−0.3 to 0 eV": 0.89, "0 to 0.3 eV": 1.05, "0 to 1.5 eV": 1.44}, "shares_at_the_fermi_level_percent": {"La 5d": 72, "La 4f": 7, "Ru 4d": 2, "C 2p": 2, "Pd 4d": 2, "the rest": 16}, "states_at_the_fermi_level_per_eV_per_atom_of_its_element": {"La 5d": 0.97, "La 4f": 0.088, "Ru 4d": 0.26, "Pd 4d": 0.084, "C 2p": 0.23}}, "structure": {"cell": {"a": 6.789, "b": 8.294, "c": 6.823, "beta": 91.46}, "sites": [["La", "2m", 0.2616, 0, 0.3321], ["La", "2n", 0.2508, 0.5, 0.3008], ["La", "4o", 0.2083, 0.2654, 0.8416], ["Ru", "1a", 0, 0, 0], ["Pd", "2l", 0.5, 0.2582, 0.5], ["C", "1b", 0, 0.5, 0]], "relaxed_in": "r²SCAN", "starting_structure": "a calculated one from the Alexandria database"}, "ground_state": {"method": "r²SCAN", "program": "our DFT code", "energy_above_hull_meV_per_atom": 93, "magnetic_order": "none"}, "notes_on_the_results": {"notes": ["Within 1.5 eV of the Fermi level the density of states, per eV and atom and averaged over about 0.1 eV, is highest (1.71) at +1.30 eV. Within 1.5 eV of the Fermi level it is lowest (0.41) at −1.10 eV."]}, "run_times": {"this_property": ["Our DFT code, r²SCAN single point with density of states (12 atoms, 150 k-points, 800-point k-mesh for the density of states): 2.5 min on 16 vCPUs (Intel Xeon)."]}}